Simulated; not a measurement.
{"formula": "La3BeCrS7", "space_group": "P6_3", "property": "electric field gradients and quadrupole couplings", "method": {"name": "r²SCAN", "program": "dft", "known_error": "In our tests on 74 crystals, none a known magnet or with a U, 83 quadrupole couplings lay typically 10% from the measured ones, but small ones can be far off, and in four salts with nearly degenerate d orbitals Fe's Mössbauer splittings were mostly 1.6 to 3 times too large."}, "notes": ["The gradients are for atoms at rest. Vzz is the tensor's principal value of largest size. A coupling is the size of eQVzz/h, for the isotope's tabulated quadrupole moment Q (Stone, IAEA, INDC(NDS)-0833, 2021). A site's number counts its element's sites in the structure's order.", "The gradients are those of the magnetic state, whose order, uneven filling of the orbitals or slight distortion can give a site a gradient or an asymmetry that the structure's symmetry forbids. Where it makes a site's atoms differ, the largest is given. An NQR line leaves out the hyperfine field of that order, which would split it.", "The remaining notes are on the crystal's structure and ground state.", "r²SCAN can choose the wrong magnetic order, or give one to a crystal that really has none."], "caution": "The crystal's structure or ground state is in some doubt; see the notes after the results.", "structure": {"cell": {"a": 10.161, "c": 6.004}, "sites": [["La", "6c", 0.1422, 0.3907, 0], ["Be", "2b", "1/3", "2/3", 0.4135], ["Cr", "2a", 0, 0, 0.3019], ["S", "2b", "1/3", "2/3", 0.7632], ["S", "6c", 0.0794, 0.2153, 0.5557], ["S", "6c", 0.1117, 0.5914, 0.2857]], "relaxed_in": "r²SCAN", "starting_structure": "a calculated one from the Materials Project"}, "values": {"sites": {"La": {"Vzz_1e21_V_per_m2": 11.7, "asymmetry": 0.47, "Vzz_axis": "at 53° to its shortest bond (to S)", "isotope": "139La", "quadrupole_coupling_size_MHz": 58.1, "highest_NQR_line_MHz": 12.2}, "Be": {"Vzz_1e21_V_per_m2": 0.036, "asymmetry": 0.0, "isotope": "9Be", "quadrupole_coupling_size_MHz": 0.046, "highest_NQR_line_MHz": 0.023}, "Cr": {"Vzz_1e21_V_per_m2": -0.87, "asymmetry": 0.0, "isotope": "53Cr", "quadrupole_coupling_size_MHz": 3.17, "highest_NQR_line_MHz": 1.58}, "S1": {"Vzz_1e21_V_per_m2": 1.88, "asymmetry": 0.0, "isotope": "33S", "quadrupole_coupling_size_MHz": 3.15, "highest_NQR_line_MHz": 1.58}, "S2": {"Vzz_1e21_V_per_m2": -4.83, "asymmetry": 0.09, "isotope": "33S", "quadrupole_coupling_size_MHz": 8.1, "highest_NQR_line_MHz": 4.06}, "S3": {"Vzz_1e21_V_per_m2": 2.31, "asymmetry": 0.38, "isotope": "33S", "quadrupole_coupling_size_MHz": 3.87, "highest_NQR_line_MHz": 1.98}}}, "ground_state": {"method": "r²SCAN", "program": "dft", "energy_above_hull_meV_per_atom": 25, "magnetic_order": "antiferromagnetic"}, "notes_on_the_results": {"notes": ["The remaining notes are on the crystal's structure and ground state.", "Without a U, the gap in r²SCAN of a compound with moments on an open d shell can be several times too narrow."]}, "run_times": {"this_property": ["r²SCAN single point with electric field gradients (24 atoms, 96 k-points, spin-polarised): 53 s on 16 vCPUs (AMD EPYC)."]}}